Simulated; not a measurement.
{"formula": "Ca3Bi2Te6", "space_group": "R-3m", "property": "relaxed structure and formation energy", "method": {"name": "r²SCAN+rVV10", "program": "dft", "known_error": "On layered crystals in our tests, it missed measured formation enthalpies by 0.08 eV per atom and volumes by 1.9% on average. Its competing phases and elements may have used any of our builds. Put on one zero, their energies agreed within 0.13 meV per atom in nine of ten, but about one magnetic run in fifty ended in another state."}, "notes": ["A learned potential took the relaxation's first steps, and DFT finished it. No distortion of lower symmetry was looked for, except any that an order of spins or orbitals brings, so the crystal may be unstable against one.", "The values with spin–orbit coupling rest on a further run, with no atom moved. All the others leave it out. In our tests on four compounds of Pb, formation energies lay 0.12 eV per atom below measured enthalpies on average without the coupling, and 0.03 below with it.", "The hull is built from a list of measured and predicted phases of these elements, in the same method. Most of those were relaxed by a learned potential and then loosely by DFT, which in a few left the potential's cell as it was.", "Without spin–orbit coupling, which lowers free atoms of Tl, Pb, Bi and Po, the cohesive energy is too high.", "A label such as Ca1 counts that element's sites, in the structure's order.", "The formation energy is relative to fcc Ca, rhombohedral Bi and trigonal Te.", "Our list of phases has no other structure of this formula, so none was compared.", "Its two gaps alone don't show whether spin–orbit coupling has inverted the bands.", "Without spin–orbit coupling, the gap in r²SCAN+rVV10 of a compound of Pb, Bi or Po can be far wider than the real one, as it is in PbTe and Bi₂Te₃.", "With spin–orbit coupling a gap in r²SCAN+rVV10 is usually too narrow, unless the bands are inverted, so it needn't be nearer the real one than the gap without."], "structure": {"cell": {"a": 4.446, "c": 64.549}, "sites": [["Ca", "3a", 0, 0, 0], ["Ca", "6c", 0, 0, 0.2762], ["Bi", "6c", 0, 0, 0.4509], ["Te", "6c", 0, 0, 0.0858], ["Te", "6c", 0, 0, 0.1899], ["Te", "6c", 0, 0, 0.3619]], "relaxed_in": "r²SCAN+rVV10", "before_relaxation": {"source": "a calculated one, made by putting other elements into a structure from the Materials Project or the Crystallography Open Database and relaxing it with the learned potential PET-OMat", "space_group": "R-3m", "cell": {"a": 4.51, "c": 64.964}, "sites": [["Ca", "3a", 0, 0, 0], ["Ca", "6c", 0, 0, 0.2764], ["Bi", "6c", 0, 0, 0.4503], ["Te", "6c", 0, 0, 0.0855], ["Te", "6c", 0, 0, 0.1909], ["Te", "6c", 0, 0, 0.3618]]}}, "values": {"formation_energy_eV_per_atom": -1.158, "energy_above_hull_meV_per_atom": 15, "cohesive_energy_eV_per_atom": 3.59, "band_gap_eV": 1.15, "gap_is_direct": true, "least_direct_gap_eV": 1.15, "density_g_per_cm3": 5.88, "volume_Å3_per_atom": 33.49, "magnetic_order": "none", "formation_energy_with_spin_orbit_eV_per_atom": -1.114, "band_gap_with_spin_orbit_eV": 0.15, "least_direct_gap_with_spin_orbit_eV": 0.15, "dimensions_of_bonding": 2, "is_polar": false, "nearest_neighbours_Å": {"Bi–Te": 3.06, "Ca–Te": 3.16}, "neighbours": {"Ca1": "6 Te at 3.16 Å [CaTe₆ octahedron]", "Ca2": "6 Te at 3.16 Å [CaTe₆ octahedron]", "Bi": "6 Te (3 at 3.06 and 3 at 3.29 Å) [BiTe₆ octahedron, angles 85 to 93°]", "Te1": "3 Ca at 3.16 Å and 3 Bi at 3.29 Å", "Te2": "3 Bi at 3.06 Å", "Te3": "6 Ca at 3.16 Å"}, "lowest_mixture_of_other_formulas": [{"formula": "CaTe", "space_group": "Fm-3m", "share_of_atoms": 0.545, "formation_energy_eV_per_atom": -1.927, "structure_is_from": "the Materials Project"}, {"formula": "Bi2Te3", "space_group": "R-3m", "share_of_atoms": 0.455, "formation_energy_eV_per_atom": -0.268, "structure_is_from": "the Materials Project"}], "energy_above_that_mixture_meV_per_atom": 15}, "notes_on_the_results": {"notes": ["Through its 6 Te, Ca1 shares edges with 12 Ca, and corners with 6 Ca (Ca–Te–Ca 180°). Through its 6 Te, Ca2 shares edges with 9 Ca and 3 Bi, and corners with 3 Ca (Ca–Te–Ca 180°) and 3 Bi. Through its 6 Te, Bi shares edges with 3 Ca and 6 Bi, and corners with 3 Ca.", "The strongest bonds, judged by their lengths, form layers, and the shortest contact between those is Te–Te at 3.95 Å.", "No moments survive from a start with parallel spins.", "The band gap is direct, at Γ."]}, "run_times": {"relaxation_and_ground_state": ["The learned potential PET-MAD, first guess at the structure, which DFT may not use (11 atoms): 13 s on 4 vCPUs (Intel Xeon).", "r²SCAN+rVV10 single point, 2 runs (11 atoms, 25 k-points): 7 s and 8 s (spin-polarised) on 4 vCPUs.", "r²SCAN+rVV10 relaxation (11 atoms, 25 k-points, 8 steps): 7 s on 16 vCPUs (AMD EPYC).", "r²SCAN+rVV10 relaxation (11 atoms, 169 k-points, 4 steps): 19 s on 4 vCPUs (AMD EPYC 9R45).", "r²SCAN+rVV10 single point with band energies (11 atoms, 25 k-points, bands at 35 k-points): 9 s on 16 vCPUs (Intel Xeon).", "r²SCAN+rVV10 single point with band energies (11 atoms, 25 k-points, bands at 10 k-points): 14 s on 4 vCPUs (Intel Xeon Platinum 8488C).", "r²SCAN+rVV10+SOC single point with band energies (11 atoms, 25 k-points, bands at 8 k-points): 27 s on 4 vCPUs (Intel Xeon 6975P-C).", "r²SCAN+rVV10+SOC single point with band energies (11 atoms, 25 k-points, with a search for the band edges over many further k-points): 3 s on one H100 GPU.", "Together these used 10 vCPU-minutes and 3 s of an H100."]}}